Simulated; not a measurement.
{"step": "Mo(NH)Br2* → MoBr2* + NH*", "face": "β-Mo₂N(001)", "about": "Part of a network of reactions for the thermal atomic layer deposition of Mo2N on itself. The slab was cut from the crystal at rev-vdW-DF2's lattice (a = 4.244, c = 7.987 Å), and is 10.3 Å thick, with its lowest 67% of atoms held and Mo and N outermost. In rev-vdW-DF2 it had the lowest surface energy of 12 endings with the film's own formula, of 8 low-index faces that aren't polar, each in its smallest cell. In rev-vdW-DF2's tests of this slab with Cl, CO and an adatom, a finer k-mesh than the energies' moved an energy of adsorption by up to 0.03 eV (1.3%), a wider cell (where the site was the same) by 0.01 eV (0.4%), and more held layers by 0.01 eV (0.6%), where the percentages are of those energies' mean size. In rev-vdW-DF2 3.5% of the bulk crystal's phonon modes are imaginary, down to 125i cm⁻¹, so it may distort, though this slab didn't. By that functional's static energies this ending would take up more N wherever the film is stable, so a lone fragment here binds to a face that would probably be partly covered. Vibrations are taken on a rigid slab, so by the reduced mass the stretch of a bond to one of its N, other than H's, can be a quarter or more too low. The film is taken to be this form of the crystal, though it may grow in another, or be amorphous.", "method": "Plane-wave PAW DFT in our DFT code. rev-vdW-DF2 made the structures and vibrations, from starts that learned potentials proposed, and r²SCAN+rVV10, optB88-vdW and RPBE are single points on those structures. optB88-vdW is close kin to rev-vdW-DF2, so their agreement shows little, and RPBE has no dispersion, so it binds large fragments too weakly. A star marks what is adsorbed. Each fragment is alone in its cell on a clean face, where a film that grows is crowded and rough. Energies are electronic, with no zero-point energy unless they say so. The slab is Mo72N36, with its lowest 72 atoms held, in a cell of 1.08 nm² by 27.5 Å, with a dipole correction. Its k-mesh is 2×2 shifted for structures and 3×3 shifted for energies, which are extrapolated from a Gaussian smearing of 0.2 eV. Each energy had a search for lower electronic states. rev-vdW-DF2's also tested for a magnet, and the other methods have spin only where it found one. Wavenumbers are with the slab held still, so by the reduced mass the stretch of a bond to one of its atoms is too low, by up to about half where that atom is much the lighter. Reactants and products are each at their lowest found, and apart, from runs that aren't among those timed here. Atoms count as bonded within 1.22 times the sum of their covalent radii plus 0.1 Å, and hollows of different stacking aren't told apart.", "search": "The learned potential PET-MAD began 18 scans and 40 guesses with the bonds half made, and refined the lowest, which it also tried at 24 other places. Another learned potential climbed from 32 copies of the lowest tops. DFT tried 4 of the lowest paths, and a lower one may exist. Moves between sites and conformers are taken to be faster than the step. One calculator jumped between all these structures, which is the likely cause of any warning on its trajectory's energy.", "known_errors": ["Against 15 barriers of small molecules on Ru, Rh, Ir and NiAl, derived from measurements (three are those of functionals that match molecular beams, one of them RPBE), the mean absolute error was 0.41 eV (46% of the mean size) in rev-vdW-DF2, 0.50 (55%) in r²SCAN+rVV10, 0.35 (39%) in optB88-vdW and 0.16 (18%) in RPBE. On average rev-vdW-DF2 put the 7 from the gas 0.56 eV (77%) too low, the 5 splittings on the surface 0.29 eV (31%) too low and the 3 recombinations 0.28 eV (22%) too high. In rev-vdW-DF2, 29 differences between them of over 0.2 eV (0.87 on average) were 58% off, and 86% had the right sign. So rev-vdW-DF2 missed our pass mark (0.2 eV and 25%, with differences under 50% off and 85% right in sign). RPBE met it. Trends between faces are barely tested. No measured case had a halogen, a precursor or a large ligand, or was on Mo or a silicide.", "In all 26 whole reactions that were checked against tabulated enthalpies (of metal halides, carbonyls and RuO₄), all four methods put the way from the gaseous precursor to the film too far uphill, by a mean 1.6 to 1.9 eV a molecule (47% to 57% of the mean size). Their spread doesn't show this error, and how it's shared among the steps is unknown.", "A random 162 steps were searched again on PET-MAD alone, about three times as hard and from another seed. In rev-vdW-DF2 its top was over 0.1 eV lower (about 14% of a typical barrier) in 24, and that much higher in 11. Only 10 of the lower ones were converged saddles that lead to the products, and those were at most 0.5 eV lower.", "As a test of the program alone, VASP made r²SCAN+rVV10 single points on the same structures for 1099 steps of smaller fragments without spin. Its barriers differed from our DFT code's by a mean 0.004 eV (0.6% of their mean size), and by at most 0.03."], "outcome": "The top is a saddle that was converged on DFT's forces, with a negative curvature along its mode. DFT relaxations from its two sides gave the structures before and after it. Those could stop at 0.05 eV/Å, so either may be a shelf and no true minimum.", "top_above_the_reactants_eV": {"rev-vdW-DF2": 0.73, "r²SCAN+rVV10": 0.81, "optB88-vdW": 0.71, "RPBE": 0.82, "range": "0.11 eV, 14% of their mean size (0.10 eV without RPBE)"}, "reaction_energy_eV": {"rev-vdW-DF2": -0.21, "r²SCAN+rVV10": -0.01, "optB88-vdW": -0.24, "RPBE": -0.22, "range": "0.23 eV, 135% of their mean size (0.23 eV without RPBE)", "signs": "too near zero to tell"}, "rates": {"about": "By transition-state theory, at kT/h over the highest in free energy of the top and the two sides, with no tunnelling, diffusion or count of equivalent paths. Where two fragments meet, a constant is per site, and is to be multiplied by both coverages. The adsorbate's atoms vibrate harmonically on a rigid slab, with imaginary modes and those under 50 cm⁻¹ raised to that, which understates the entropy of what is loosely bound.", "°C": [200, 300, 400], "forward": {"rev-vdW-DF2_zero_point_change_to_the_top_eV": -0.05, "rev-vdW-DF2_prefactor_over_the_top_at_300_°C_per_s": "1.7e+13", "log10_rate_constant_per_s": {"rev-vdW-DF2": [6.0, 7.3, 8.2], "r²SCAN+rVV10": [5.1, 6.6, 7.6], "optB88-vdW": [6.1, 7.4, 8.3], "RPBE": [4.9, 6.4, 7.5], "range": [1.2, 1.0, 0.8], "range_without_RPBE": [1.0, 0.8, 0.7]}}, "backward": {"rev-vdW-DF2_zero_point_change_to_the_top_eV": -0.02, "rev-vdW-DF2_prefactor_over_the_top_at_300_°C_per_s": "7.3e+12", "log10_rate_constant_per_s": {"rev-vdW-DF2": [3.1, 4.8, 6.1], "r²SCAN+rVV10": [4.4, 5.9, 6.9], "optB88-vdW": [3.0, 4.7, 6.0], "RPBE": [2.0, 3.9, 5.3], "range": [2.4, 2.0, 1.6], "range_without_RPBE": [1.4, 1.2, 0.9]}}}, "in_rev-vdW-DF2": {"apart": {"Mo(NH)Br2*": "Mo to 4 Mo and 1 N; Br to 1 Mo (×2); N to 2 Mo", "MoBr2*": "Mo to 4 Mo; Br to 1 Mo (×2)", "NH*": "N to 4 Mo"}, "along_the_path": {"before": {"eV_against_the_top_on_the_structures_mesh": -0.16, "parting_Mo1–N4_Å": 2.1, "bonded": "Mo to 2 Mo and 1 N; Br to 1 Mo (×2); N to 2 Mo"}, "top": {"eV_against_the_top_on_the_structures_mesh": 0.0, "parting_Mo1–N4_Å": 2.74, "bonded": "Mo to 3 Mo and 1 N; Br to 1 Mo; Br to 2 Mo; N to 2 Mo"}, "after": {"eV_against_the_top_on_the_structures_mesh": -0.77, "parting_Mo1–N4_Å": 3.76, "bonded": "Mo to 3 Mo and 1 N; Br to 1 Mo; Br to 2 Mo; N to 4 Mo"}}, "at_the_top": {"bonds_to_the_slab_Å": {"Mo1–N(s)": [2.05], "Mo1–Mo(s)": [2.24, 2.75, 3.25], "Br2–Mo(s)": [2.69], "Br3–Mo(s)": [2.84, 2.87], "N4–Mo(s)": [2.07, 2.1]}, "own_bonds_Å": {"Mo1–Br2": 2.62, "Mo1–Br3": 2.67, "N4–H5": 1.03}, "bader_charge_e": -1.13, "bader_charges_e": {"Mo1": 0.8, "Br2": -0.55, "Br3": -0.53, "N4": -1.19, "H5": 0.33}, "work_function_eV": {"clean": 4.15, "with_it": 4.23}, "d_band_centre_of_the_bonded_atoms_when_clean_eV": -0.3, "largest_move_of_a_slab_atom_Å": 0.22, "wavenumbers_cm-1": "19 48 61 68 99 111 139 174 202 245 308 529 542 760 3326", "structure_Å": "Mo1 0.00 0.00 1.50; Br2 -0.97 -2.24 2.45; Br3 0.42 2.59 2.02; N4 2.52 -1.03 1.20; H5 3.26 -1.04 1.91; Mo(s) -1.18 0.61 -0.31; N(s) 0.46 -1.05 -0.20; Mo(s) -1.13 -2.51 -0.22; Mo(s) 2.10 0.48 -0.20; Mo(s) 1.90 3.46 -0.29; Mo(s) -0.98 3.54 -0.26; Mo(s) 2.06 -2.38 -0.30"}}, "doubts": ["Some of these results are doubtful; see the notes after them."], "notes_on_the_results": {"doubts": ["On a rigid slab the saddle has no imaginary mode, so its lowest one is left out of the rates."]}, "run_times": ["a search for a fragment's poses with the learned potential PET-MAD (113 atoms): 822 s on 16 vCPUs (Intel Xeon).", "a search for a step's saddles with the learned potential PET-MAD (113 atoms): 1,965 s on 16 vCPUs (AMD EPYC).", "rev-vdW-DF2 search for a saddle and its ends in our DFT code, with the learned potential PET-MAD choosing the steps, 2 runs (113 atoms): 822 to 4,693 s each on 16 vCPUs (AMD EPYC, Intel Xeon).", "rev-vdW-DF2 relaxation of a slab in our DFT code (108 atoms): 56 s on 16 vCPUs (AMD EPYC).", "rev-vdW-DF2 single point on a slab in our DFT code, with a search for lower electronic states, 3 runs (108 to 113 atoms): 31 to 1,487 s each on 16 vCPUs (AMD EPYC, Intel Xeon).", "r²SCAN+rVV10 single point on a slab in our DFT code, with a search for lower electronic states, 2 runs (108 to 113 atoms): 227 to 496 s each on 16 vCPUs (AMD EPYC, Intel Xeon).", "optB88-vdW single point on a slab in our DFT code, with a search for lower electronic states, 2 runs (108 to 113 atoms): 95 to 101 s each on 16 vCPUs (AMD EPYC, Intel Xeon).", "RPBE single point on a slab in our DFT code, with a search for lower electronic states, 2 runs (108 to 113 atoms): 88 to 122 s each on 16 vCPUs (AMD EPYC, Intel Xeon).", "searches for saddles and their ends with a learned potential, and not DFT (113 atoms): 8 s on one shared H100.", "rev-vdW-DF2 force constants of an adsorbate by finite differences in our DFT code (113 atoms): 818 s on 16 vCPUs (Intel Xeon)."]}